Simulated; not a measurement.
{"formula": "PbHClF2", "space_group": "P2_1/m", "property": "refractive index and optical absorption", "method": {"name": "r²SCAN by independent particles, moved to HSE06's gap, without excitons, local fields, phonons or spin–orbit coupling", "program": "dft", "known_error": "In our tests on 54 crystals with direct gaps over 1.2 eV, it missed the refractive index measured below the gap by 3% on average, while Abbe numbers were about a quarter too high, and absorption near the edge was often only half the measured."}, "notes": ["If p, d or f levels of Pb form a band edge, spin–orbit coupling mixes them, which can brighten a weak or forbidden transition, though not one that parity forbids, and can shrink the spread between polarisations.", "The onsets share the error of HSE06's gap. In our tests on ten halides of Tl or Pb, HSE06 without spin–orbit coupling missed the measured gap by 0.3 eV on average, either way.", "In our tests on five halides of Tl or Pb, HSE06's gap with the coupling was 0.4 to 1.0 eV narrower than the measured one.", "Coordinates of k are in the reciprocal axes of the conventional cell.", "The remaining notes are on the crystal's structure and ground state.", "Without spin–orbit coupling, the gap in r²SCAN of a halide of Tl or Pb is typically about 10% too narrow.", "With spin–orbit coupling a gap in r²SCAN is usually too narrow, so it needn't be nearer the real one than the gap without."], "caution": "Some of these results are doubtful; see the notes after them.", "structure": {"cell": {"a": 5.249, "b": 4.203, "c": 7.212, "beta": 102.99}, "sites": [["Pb", "2e", 0.1592, 0.25, 0.25], ["H", "2e", 0.3765, 0.25, 0.8732], ["Cl", "2e", 0.7312, 0.25, 0.4429], ["F", "2e", 0.1158, 0.25, 0.8836], ["F", "2e", 0.5688, 0.25, 0.8779]], "relaxed_in": "r²SCAN", "starting_structure": "a calculated one from the Alexandria database"}, "values": {"refractive_index_at_long_wavelengths": 1.9, "electronic_permittivity": 3.63, "refractive_index_at_589_nm": 1.95, "refractive_index_at_589_nm_by_polarisation": {"along b": 1.89, "nearly perpendicular to the ab plane": 1.93, "at 5° from a": 2.02}, "birefringence_at_long_wavelengths": 0.114, "birefringence_at_589_nm": 0.128, "abbe_number": 30, "onset_of_direct_absorption_at_1_per_μm_eV": 5.46, "onset_above_band_gap_eV": 0.25, "onset_of_direct_absorption_at_10_per_μm_eV": 5.68, "direct_absorption_at_589_nm_per_μm": 0, "efficiency_of_an_ideal_solar_cell_0.5_μm_thick_by_direct_absorption_percent": 0.0}, "ground_state": {"method": "r²SCAN", "program": "dft", "energy_above_hull_meV_per_atom": 0, "magnetic_order": "none"}, "notes_on_the_results": {"notes": ["Every transition is moved up by 0.66 eV, which makes the least direct gap 5.21 eV, as in HSE06. That is also its band gap.", "The transition across r²SCAN's least direct gap, at the zone-boundary point k = (0, 0, 0.5), is forbidden or nearly so: its Kane energy 2|p|²/m is under 0.01 eV. The first transition at that point whose mean Kane energy is 1 eV or more lies 1.05 eV higher.", "Some polarisation reaches 1 per μm at 5.39 eV, and at 5.68 eV all of them do, a spread of 0.29 eV. The first polarisation lies nearly perpendicular to the ab plane and the last along b, 90° apart.", "Up to 12 eV, the mean ε₂, smoothed by 0.1 eV, has peaks of 5.4 at 6.6 eV, 8.1 at 7.4 eV and 1.5 at 10.1 eV.", "Spin–orbit coupling, which is left out, narrows the least direct gap by 0.53 eV, and may move the onsets by as much."]}, "run_times": {"this_property": ["HSE06 single point with band energies (10 atoms, 36 k-points, bands at 8 k-points): 15 s on 16 vCPUs (Intel Xeon).", "r²SCAN single point with independent-particle optics (10 atoms, 120 k-points, 60-point k-mesh for the optics, 69 bands, k·p interpolation between the k-points): 27 s on 4 vCPUs (Intel Xeon).", "r²SCAN single point with independent-particle optics (10 atoms, 120 k-points, 1 k-point for the optics, 21 empty bands): 22 s on 4 vCPUs (Intel Xeon).", "Together these used 7.3 vCPU-minutes."]}}